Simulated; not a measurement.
{"material": "amorphous Nb₆₃Al₃₇ oxide", "family": "optical oxide films and glasses", "design": {"base": "Nb", "second": "Al", "second_percent": 37, "third": null, "third_percent": 0, "fourth": null, "fourth_percent": 0}, "nominal_atomic_percent": {"Al": 11.82, "Nb": 20.13, "O": 68.05}, "method": "One cell of this glass, which learned potentials quenched from the melt and DFT then relaxed. One cell's values scatter about the glass's. Springs kept the hot anions from pairing. So fast a quench leaves more disorder than a real glass has, and the composition may really crystallise or unmix. VASP then calculated the cells in r²SCAN+rVV10 at one k-point, without spin. A cell counts as relaxed if no force is over 0.15 eV/Å. A learned potential proposes how the ions follow a strain or a field, and directions in which it slides are pinned. That can leave one cell's modulus a fifth too high. The moduli are Voigt's averages, an upper bound. Neighbours are counted within 1.32 times the cation's usual distance to its three nearest anions, and their means are over the cations. The mean bond length averages each kind of bond's median. The formation energy is from the elements' crystals and molecules, whose runs had their own cutoff and k-meshes, with no correction. The electrons' responses are plain r²SCAN's. The spectrum is of independent electrons on a finer mesh, with the empty bands raised by HSE06's shift. Tauc's line is fitted where α is 30,000 to 200,000 per cm, and no gap is given where it ends well below the cells' lowest transitions. The index is at 633 nm, from ε∞ in a finite field, with that spectrum's dispersion.", "check_against_measurements": {"summary": "Against measurements on dense films and bulk glasses of oxides and oxynitrides, this method's mean error, and its root-mean-square error in a change, were: density 1% low and 5% (45 cases); Young's modulus 18% low and 21% (29 cases); index 1% high and 3% (34 cases); dielectric constant κ 3% low and 37% (76 cases); Tauc gap 13% low and 23% (31 cases, and 1 with no value). Over amorphous materials of all sorts, they were 1% high and 2% for 50 bond lengths, and 1% high and 13% for 53 coordination numbers. No formation energy or thermal conductivity was compared.", "properties": {"density": {"bar": "met", "least_change_taken_as_resolved": "12%"}, "Young's modulus": {"bar": "missed, with an error in a change of 21% (23% among films), against a bar of 11% and 64% for predicting no change", "least_change_taken_as_resolved": "26%"}, "refractive index": {"bar": "missed, with an error in a change of 4.1% among films, against a bar of 3.5% and 19% for predicting no change", "least_change_taken_as_resolved": "7%"}, "dielectric constant κ": {"bar": "missed, with an error in a change of 37% (45% among films), against a bar of 15% and 90% for predicting no change", "least_change_taken_as_resolved": "57%"}, "Tauc gap": {"bar": "missed, with an error in a change of 23%, against a bar of 9% and 39% for predicting no change", "least_change_taken_as_resolved": "26%"}, "mean bond length": {"bar": "missed, with an error in a change of 2.7% among films, against a bar of 2% and 22% for predicting no change", "least_change_taken_as_resolved": "4%"}, "mean coordination number": {"bar": "missed, with an error in a change of 13% (15% among films), against a bar of 10% and 69% for predicting no change", "least_change_taken_as_resolved": "17%"}}}, "atoms_in_the_cell": {"Al": 12, "Nb": 20, "O": 68}, "density_g_per_cm3": 4.33, "youngs_modulus_gpa": 103.636, "mean_coordination": 5.344, "mean_bond_length_angstrom": 1.93, "formation_energy_ev_per_atom": -2.952, "static_dielectric_constant": 20.025, "refractive_index": 2.082, "tauc_gap_ev": 4.146, "bulk_modulus_gpa": 86.085, "shear_modulus_gpa": 39.88, "electronic_dielectric_constant": 4.137, "hse06_gap_between_levels_at_gamma_ev": 4.288, "failures": [], "structure_from_the_learned_potential": {"cubic_cell_side_angstrom": 10.778, "positions_angstrom": {"Al": [[8.28, 7.248, 5.822], [6.501, 3.578, 0.088], [5.385, 7.017, 5.64], [0.06, 3.504, 3.535], [9.365, 7.88, 1.499], [9.486, 3.38, 9.651], [1.34, 1.109, 1.867], [8.188, 5.795, 0.119], [4.876, 6.182, 0.353], [2.267, 10.574, 8.455], [7.0, 2.682, 8.03], [2.582, 5.329, 9.025]], "Nb": [[3.181, 2.569, 10.084], [1.365, 8.518, 10.065], [7.613, 2.074, 2.99], [5.653, 5.453, 8.012], [1.644, 3.511, 6.871], [2.659, 9.142, 5.382], [2.997, 1.411, 4.084], [7.164, 4.542, 5.1], [10.151, 9.773, 3.789], [9.576, 2.291, 6.569], [1.272, 6.738, 3.612], [9.9, 10.755, 10.61], [7.644, 8.281, 9.329], [10.454, 6.352, 8.22], [8.506, 10.19, 6.892], [6.39, 0.321, 10.743], [0.707, 5.188, 0.656], [7.024, 9.609, 3.856], [4.285, 4.627, 3.358], [3.823, 9.201, 1.84]], "O": [[9.29, 2.861, 2.961], [2.821, 0.335, 2.481], [1.655, 6.41, 1.717], [6.252, 3.963, 9.101], [5.506, 9.183, 2.953], [4.183, 8.271, 5.877], [8.102, 10.614, 0.63], [6.958, 2.152, 1.23], [1.413, 5.374, 7.519], [0.19, 5.317, 3.829], [3.285, 1.119, 8.891], [6.434, 0.714, 3.553], [6.269, 9.554, 9.652], [8.392, 8.821, 2.729], [2.811, 9.0, 9.061], [10.039, 0.49, 6.286], [0.496, 3.8, 1.738], [2.138, 9.119, 0.877], [10.627, 4.7, 9.635], [0.129, 3.337, 5.464], [6.537, 1.576, 9.399], [6.259, 3.737, 6.728], [8.31, 2.957, 5.287], [10.261, 8.746, 0.185], [8.759, 3.394, 8.029], [8.78, 6.431, 9.246], [9.7, 6.131, 1.095], [6.854, 6.139, 6.526], [9.308, 8.9, 5.301], [4.108, 2.725, 3.369], [4.157, 5.232, 1.688], [2.257, 4.325, 10.514], [10.704, 8.079, 2.865], [8.292, 3.997, 10.729], [8.311, 5.823, 4.568], [4.345, 5.874, 6.822], [6.276, 7.063, 8.853], [9.65, 6.315, 6.619], [0.761, 10.457, 9.484], [5.476, 5.664, 4.443], [2.703, 2.537, 5.711], [4.745, 2.926, 0.166], [7.939, 1.287, 7.294], [7.076, 10.296, 5.772], [4.817, 10.703, 0.855], [0.476, 2.453, 7.8], [1.514, 6.603, 9.826], [2.034, 10.147, 6.796], [1.043, 10.278, 4.314], [0.114, 8.093, 8.355], [1.402, 7.653, 5.272], [1.24, 2.099, 3.376], [6.53, 3.651, 3.486], [10.672, 0.156, 1.629], [3.782, 10.767, 4.893], [4.231, 5.781, 9.51], [2.944, 8.411, 3.358], [8.028, 8.315, 7.342], [7.858, 7.672, 0.371], [1.941, 1.801, 0.405], [8.841, 0.347, 3.694], [2.778, 5.344, 4.072], [3.035, 3.662, 8.281], [6.443, 5.391, 0.539], [9.83, 1.738, 10.112], [4.51, 7.816, 0.841], [8.764, 9.994, 8.921], [6.778, 7.966, 4.926]]}}, "structure_relaxed_by_dft": {"cubic_cell_side_angstrom": 10.784, "positions_angstrom": {"Al": [[8.289, 7.276, 5.83], [6.508, 3.604, 0.103], [5.383, 7.013, 5.647], [0.069, 3.506, 3.516], [9.369, 7.888, 1.507], [9.501, 3.386, 9.661], [1.333, 1.097, 1.87], [8.199, 5.81, 0.124], [4.881, 6.19, 0.358], [2.259, 10.58, 8.465], [7.012, 2.684, 8.028], [2.58, 5.315, 9.03]], "Nb": [[3.181, 2.561, 10.092], [1.361, 8.507, 10.082], [7.622, 2.073, 2.995], [5.651, 5.441, 8.021], [1.664, 3.525, 6.844], [2.648, 9.132, 5.392], [3.002, 1.395, 4.098], [7.185, 4.57, 5.111], [10.154, 9.797, 3.757], [9.602, 2.303, 6.578], [1.298, 6.755, 3.609], [9.892, 10.762, 10.602], [7.635, 8.296, 9.35], [10.46, 6.352, 8.229], [8.522, 10.201, 6.887], [6.371, 0.378, 10.766], [0.707, 5.183, 0.664], [7.015, 9.612, 3.871], [4.306, 4.614, 3.356], [3.816, 9.207, 1.853]], "O": [[9.275, 2.904, 2.972], [2.797, 0.303, 2.496], [1.67, 6.415, 1.696], [6.293, 3.976, 9.115], [5.481, 9.18, 2.991], [4.148, 8.23, 5.907], [8.095, 10.647, 0.613], [6.951, 2.161, 1.217], [1.421, 5.376, 7.531], [0.216, 5.316, 3.79], [3.291, 1.108, 8.902], [6.433, 0.702, 3.53], [6.302, 9.592, 9.671], [8.396, 8.859, 2.719], [2.797, 9.005, 9.068], [10.057, 0.505, 6.269], [0.469, 3.756, 1.7], [2.135, 9.114, 0.887], [10.636, 4.71, 9.637], [0.161, 3.355, 5.453], [6.51, 1.557, 9.359], [6.27, 3.748, 6.732], [8.339, 2.993, 5.305], [10.261, 8.75, 0.181], [8.769, 3.402, 8.04], [8.797, 6.457, 9.269], [9.711, 6.138, 1.103], [6.854, 6.147, 6.536], [9.285, 8.915, 5.296], [4.096, 2.719, 3.354], [4.176, 5.221, 1.685], [2.252, 4.309, 10.519], [10.707, 8.086, 2.861], [8.305, 4.008, 10.738], [8.308, 5.868, 4.555], [4.345, 5.835, 6.82], [6.289, 7.056, 8.88], [9.637, 6.312, 6.632], [0.77, 10.462, 9.503], [5.488, 5.671, 4.444], [2.738, 2.508, 5.725], [4.764, 2.927, 0.145], [7.983, 1.292, 7.312], [7.084, 10.328, 5.778], [4.795, 10.691, 0.85], [0.478, 2.492, 7.795], [1.524, 6.594, 9.837], [2.042, 10.157, 6.802], [1.031, 10.276, 4.325], [0.127, 8.096, 8.356], [1.368, 7.652, 5.281], [1.243, 2.093, 3.378], [6.529, 3.636, 3.517], [10.669, 0.133, 1.642], [3.788, 10.73, 4.864], [4.235, 5.77, 9.525], [2.922, 8.371, 3.372], [8.021, 8.337, 7.352], [7.854, 7.674, 0.391], [1.95, 1.785, 0.416], [8.854, 0.39, 3.686], [2.797, 5.359, 4.062], [3.038, 3.654, 8.286], [6.453, 5.408, 0.548], [9.852, 1.75, 10.129], [4.502, 7.815, 0.857], [8.809, 10.0, 8.933], [6.763, 7.985, 4.952]]}}, "run_times": ["melt and quench on the learned potential PET-MAD-S 1.6 (with VASP's single points, to correct its pressure), 6 runs (100 to 101 atoms): 7,732 to 10,149 s each on 4 vCPUs (AMD EPYC).", "r²SCAN+rVV10 relaxation in VASP, 6 runs (100 to 101 atoms): 393 to 802 s each on 16 vCPUs (AMD EPYC).", "r²SCAN response to a field in VASP, 4 runs (100 atoms): 1,890 to 4,296 s each on 16 vCPUs (AMD EPYC, Intel Xeon).", "r²SCAN+rVV10 force constants in VASP, 4 runs (100 atoms): 564 to 943 s each on 16 vCPUs (AMD EPYC, Intel Xeon).", "r²SCAN+rVV10 elastic constants in VASP, 6 runs (100 to 101 atoms): 913 to 1,555 s each on 16 vCPUs (AMD EPYC, Intel Xeon).", "HSE06 levels in VASP, 4 runs (100 atoms): 256 to 316 s each on 16 vCPUs (AMD EPYC).", "r²SCAN optical spectrum in VASP, 4 runs (100 atoms): 572 to 1,257 s each on 16 vCPUs (AMD EPYC, Intel Xeon).", "r²SCAN response to a field in VASP (again, by damped steps, as the Born charges had missed their sum rule) (100 atoms): 6,259 s on 16 vCPUs (AMD EPYC).", "r²SCAN response to a field in VASP (again, by damped steps, as the Born charges had missed their sum rule), with no result: 6,964 s on 16 vCPUs (AMD EPYC)."]}